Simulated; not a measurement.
{"formula": "Sc2RuGa3", "space_group": "R-3m", "property": "electric field gradients and quadrupole couplings", "method": {"name": "r²SCAN", "program": "dft", "known_error": "In our tests on 74 crystals, 83 quadrupole couplings of various elements lay typically 10% from the measured ones, and within 25% four times in five, though small ones can be far off."}, "notes": ["The gradients are for atoms at rest. Vzz is the tensor's principal value of largest size. A coupling is the size of eQVzz/h, for the isotope's tabulated quadrupole moment Q (Stone, IAEA, INDC(NDS)-0833, 2021)."], "caution": "Some of these results are doubtful; see the notes after them.", "values": {"sites": {"Sc": {"Vzz_1e21_V_per_m2": 1.33, "asymmetry": 0.0, "isotope": "45Sc", "quadrupole_coupling_size_MHz": 7.08, "highest_NQR_line_MHz": 1.52}, "Ru": {"Vzz_1e21_V_per_m2": 3.77, "asymmetry": 0.0, "isotope": "101Ru", "quadrupole_coupling_size_MHz": 41.9, "highest_NQR_line_MHz": 12.6}, "Ga": {"Vzz_1e21_V_per_m2": -8.27, "asymmetry": 0.23, "Vzz_axis": "at 23° to its shortest bond (to Ru)", "isotope": "69Ga", "quadrupole_coupling_size_MHz": 34.2, "highest_NQR_line_MHz": 17.3}}}, "structure": {"cell": {"a": 5.22, "c": 12.678}, "sites": [["Sc", "6c", 0, 0, 0.3726], ["Ru", "3a", 0, 0, 0], ["Ga", "9d", 0.5, 0, 0.5]], "relaxed_in": "r²SCAN", "starting_structure": "a calculated one from the Alexandria database"}, "ground_state": {"method": "r²SCAN", "program": "dft", "energy_above_hull_meV_per_atom": 48, "magnetic_order": "none"}, "notes_on_the_results": {"notes": ["By Löwdin's projections, Ga's p orbital along the axis of Vzz holds 0.98 electrons, and the two across it 0.78 each on average. These counts move charge from anions to cations, so they compare only between sites with like neighbours, and to about 0.03 electron. In our tests such counts followed large changes of a gradient, but not always those of about 10%.", "At Sc and Ru, a coarser mesh of k-points may change the gradient by up to a quarter, or by 0.04 × 10²¹ V/m² where it is small.", "The remaining notes are on the crystal's structure and ground state.", "The crystal lies 48 meV per atom above another structure of this formula, one built by analogy with a form of Sc₂RuAl₃, in space group P6_3/mmc."]}, "run_times": {"this_property": ["r²SCAN single point with electric field gradients (6 atoms, 16×16×16 k-mesh): 26 s on 16 vCPUs (Intel Xeon).", "r²SCAN single point with electric field gradients (6 atoms, 12×12×12 k-mesh): 31 s on 4 vCPUs (Intel Xeon).", "r²SCAN single point (6 atoms, 1,024 k-points): 25 s on 4 vCPUs (Intel Xeon).", "Together these used 11 vCPU-minutes."]}}